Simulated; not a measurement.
{"material": "amorphous Ti₀.₇Mg₀.₃O₁.₇ on 4H-SiC", "family": "amorphous insulators on GaN and silicon carbide", "design": {"channel": "4H-SiC", "host": "Ti", "guest": "Mg", "share": 0.3, "nitrogen": 0}, "what": "one periodic stack of amorphous Ti₀.₇Mg₀.₃O₁.₇ and 4H-SiC(0001), with two interfaces", "formula": "Mg11Ti26C120H24O75Si120", "method": "Quenched from the melt with the learned potential PET-MAD, and partly relaxed in r²SCAN with the channel's inner planes held. The barriers use this stack's line-up, HSE06 edges for the channel, and dielectric-dependent PBE0 edges for the vibrating glass. The channel is two mirrored halves, whose backs are capped with hydrogen and face each other across a gap.", "check_against_measurements": {"summary": "Barriers for holes were compared with 18 photoemission values from three groups, mostly of simple oxides on GaN. A change of insulator within one group's values was 0.63 eV off, against 1.03 eV for predicting no change, but among the metal oxides alone it was hardly better than predicting no change. Barriers for electrons failed the same check (1.6 eV off, no better than no change), and oxynitrides, the interface's own dipole and the other properties are unchecked.", "properties": {"barrier for holes": {"bar": "missed, with an error in a change of 0.63 eV, where 0.5 was allowed and predicting no change gives 1.03", "least_change_taken_as_resolved": "0.65 eV"}}, "failed": {"barrier for electrons": "an error in a change of 1.63 eV, against a bar of 0.50 and 1.60 for predicting no change"}}, "known_limit": "Against 12 measured cases on GaN and SiC, ten of this method's conduction edges were within about 0.8 eV, as often high as low. MgO's was about 3 eV too low, and that of an oxide of Al and Ti 1.5 eV too high. So a change in the barrier for electrons between insulators was no better than predicting none.", "caveats": ["By our own rule, a cell is partly crystallised if its cations' strongest Bragg peak is over half a perfect crystal's. Glassy ones have 0.15 to 0.4 of it, and some lie between.", "The hybrid's gaps of these glasses can miss those of real films by about 2 eV either way. Silica's is 9.9 eV against a measured 8.9 (Afanas'ev and Stesmans, 2000), and MgO's barriers on GaN are 2.3 eV for holes and 0.1 for electrons, against a measured 1.2 and 2.8 (Supardan and colleagues, 2019)."], "quench_ps": 14.1, "partly_crystallised": false, "strongest_bragg_peak_of_the_cations": 0.35, "barriers_ev": {"electrons": -0.185, "holes": 2.024}, "r2scan_gap_at_one_k_point_ev": 1.669, "largest_force_left_ev_angstrom": 0.257, "structure_from_learned_potential": {"lattice_angstrom": [[9.228, 5.328, 0.0], [-9.228, 5.328, 0.0], [0.0, 0.0, 42.848]], "sites_fractional": [["Si", 0.0015, 0.5039, 0.6399], ["Si", 0.1619, 0.8335, 0.6389], ["Si", 0.9973, 0.9994, 0.6399], ["Si", 0.1664, 0.3344, 0.6386], ["Si", 0.3334, 0.6695, 0.6395], ["Si", 0.3292, 0.1638, 0.6404], ["Si", 0.4977, 0.4998, 0.6396], ["Si", 0.6678, 0.8353, 0.6396], ["Si", 0.4964, 0.9965, 0.6406], ["Si", 0.6657, 0.3377, 0.6409], ["Si", 0.8302, 0.6671, 0.6392], ["Si", 0.8353, 0.1726, 0.6411], ["C", 0.1663, 0.669, 0.6248], ["C", 0.3309, 0.9996, 0.6254], ["C", 0.1648, 0.1661, 0.6252], ["C", 0.333, 0.5017, 0.6249], ["C", 0.5008, 0.8338, 0.6248], ["C", 0.4966, 0.3317, 0.6256], ["C", 0.6641, 0.666, 0.6248], ["C", 0.8333, 0.0036, 0.6253], ["C", 0.6642, 0.1683, 0.6269], ["C", 0.8335, 0.5014, 0.6254], ["C", 0.996, 0.8329, 0.6243], ["C", 0.0014, 0.3376, 0.625], ["Si", 0.1665, 0.667, 0.5808], ["Si", 0.3331, 0.0002, 0.5811], ["Si", 0.1662, 0.1663, 0.581], ["Si", 0.3335, 0.5005, 0.5808], ["Si", 0.5003, 0.8335, 0.581], ["Si", 0.4993, 0.3326, 0.5812], ["Si", 0.6661, 0.6665, 0.5808], ["Si", 0.8333, 0.0008, 0.5812], ["Si", 0.6661, 0.1669, 0.5819], ["Si", 0.8334, 0.5001, 0.5811], ["Si", 0.999, 0.8331, 0.5807], ["Si", 0.0001, 0.3341, 0.581], ["C", 0.1667, 0.5, 0.5662], ["C", 0.3333, 0.8333, 0.5662], ["C", 0.1667, 1.0, 0.5662], ["C", 0.3333, 0.3333, 0.5662], ["C", 0.5, 0.6667, 0.5662], ["C", 0.5, 0.1667, 0.5662], ["C", 0.6667, 0.5, 0.5662], ["C", 0.8333, 0.8333, 0.5662], ["C", 0.6667, 1.0, 0.5662], ["C", 0.8333, 0.3333, 0.5662], ["C", 0.0, 0.6667, 0.5662], ["C", 0.0, 0.1667, 0.5662], ["Si", 0.1667, 0.5, 0.522], ["Si", 0.3333, 0.8333, 0.522], ["Si", 0.1667, 1.0, 0.522], ["Si", 0.3333, 0.3333, 0.522], ["Si", 0.5, 0.6667, 0.522], ["Si", 0.5, 0.1667, 0.522], ["Si", 0.6667, 0.5, 0.522], ["Si", 0.8333, 0.8333, 0.522], ["Si", 0.6667, 1.0, 0.522], ["Si", 0.8333, 0.3333, 0.522], ["Si", 0.0, 0.6667, 0.522], ["Si", 0.0, 0.1667, 0.522], ["C", 0.1667, 0.6667, 0.5073], ["C", 0.3333, 0.0, 0.5073], ["C", 0.1667, 0.1667, 0.5073], ["C", 0.3333, 0.5, 0.5073], ["C", 0.5, 0.8333, 0.5073], ["C", 0.5, 0.3333, 0.5073], ["C", 0.6667, 0.6667, 0.5073], ["C", 0.8333, 0.0, 0.5073], ["C", 0.6667, 0.1667, 0.5073], ["C", 0.8333, 0.5, 0.5073], ["C", 0.0, 0.8333, 0.5073], ["C", 0.0, 0.3333, 0.5073], ["Si", 0.1667, 0.6667, 0.4633], ["Si", 0.3333, 0.0, 0.4633], ["Si", 0.1667, 0.1667, 0.4633], ["Si", 0.3333, 0.5, 0.4633], ["Si", 0.5, 0.8333, 0.4633], ["Si", 0.5, 0.3333, 0.4633], ["Si", 0.6667, 0.6667, 0.4633], ["Si", 0.8333, 0.0, 0.4633], ["Si", 0.6667, 0.1667, 0.4633], ["Si", 0.8333, 0.5, 0.4633], ["Si", 0.0, 0.8333, 0.4633], ["Si", 0.0, 0.3333, 0.4633], ["C", 1.0, 0.5, 0.4487], ["C", 0.1667, 0.8333, 0.4487], ["C", 0.0, 0.0, 0.4487], ["C", 0.1667, 0.3333, 0.4487], ["C", 0.3333, 0.6667, 0.4487], ["C", 0.3333, 0.1667, 0.4487], ["C", 0.5, 0.5, 0.4487], ["C", 0.6667, 0.8333, 0.4487], ["C", 0.5, 1.0, 0.4487], ["C", 0.6667, 0.3333, 0.4487], ["C", 0.8333, 0.6667, 0.4487], ["C", 0.8333, 0.1667, 0.4487], ["Si", 1.0, 0.5, 0.4045], ["Si", 0.1667, 0.8333, 0.4045], ["Si", 0.0, 0.0, 0.4045], ["Si", 0.1667, 0.3333, 0.4045], ["Si", 0.3333, 0.6667, 0.4045], ["Si", 0.3333, 0.1667, 0.4045], ["Si", 0.5, 0.5, 0.4045], ["Si", 0.6667, 0.8333, 0.4045], ["Si", 0.5, 1.0, 0.4045], ["Si", 0.6667, 0.3333, 0.4045], ["Si", 0.8333, 0.6667, 0.4045], ["Si", 0.8333, 0.1667, 0.4045], ["C", 0.1667, 0.6667, 0.3898], ["C", 0.3333, 0.0, 0.3898], ["C", 0.1667, 0.1667, 0.3898], ["C", 0.3333, 0.5, 0.3898], ["C", 0.5, 0.8333, 0.3898], ["C", 0.5, 0.3333, 0.3898], ["C", 0.6667, 0.6667, 0.3898], ["C", 0.8333, 0.0, 0.3898], ["C", 0.6667, 0.1667, 0.3898], ["C", 0.8333, 0.5, 0.3898], ["C", 0.0, 0.8333, 0.3898], ["C", 0.0, 0.3333, 0.3898], ["H", 0.1667, 0.6667, 0.3648], ["H", 0.3333, 0.0, 0.3648], ["H", 0.1667, 0.1667, 0.3648], ["H", 0.3333, 0.5, 0.3648], ["H", 0.5, 0.8333, 0.3648], ["H", 0.5, 0.3333, 0.3648], ["H", 0.6667, 0.6667, 0.3648], ["H", 0.8333, 0.0, 0.3648], ["H", 0.6667, 0.1667, 0.3648], ["H", 0.8333, 0.5, 0.3648], ["H", 0.0, 0.8333, 0.3648], ["H", 0.0, 0.3333, 0.3648], ["Si", 0.0031, 0.5051, 0.9994], ["Si", 0.1664, 0.836, 0.9997], ["Si", 0.9993, 0.0018, 0.9994], ["Si", 0.1701, 0.3386, 0.9996], ["Si", 0.3353, 0.6681, 0.0009], ["Si", 0.3363, 0.1677, 0.9998], ["Si", 0.5016, 0.5016, 0.0005], ["Si", 0.6657, 0.8354, 0.0004], ["Si", 0.498, 0.9996, 1.0], ["Si", 0.6669, 0.3355, 0.9991], ["Si", 0.8364, 0.6729, 0.9992], ["Si", 0.8346, 0.1686, 0.9985], ["C", 0.1683, 0.6698, 0.0143], ["C", 0.333, 0.0007, 0.0149], ["C", 0.1679, 0.169, 0.0134], ["C", 0.3359, 0.5023, 0.0153], ["C", 0.5004, 0.8352, 0.0152], ["C", 0.5015, 0.3352, 0.0146], ["C", 0.6678, 0.669, 0.0145], ["C", 0.8335, 0.0024, 0.0143], ["C", 0.6669, 0.1681, 0.0135], ["C", 0.8345, 0.503, 0.0136], ["C", 0.0017, 0.8368, 0.0149], ["C", 0.0009, 0.3361, 0.0137], ["Si", 0.1668, 0.6672, 0.0586], ["Si", 0.3331, 1.0, 0.0587], ["Si", 0.1668, 0.167, 0.0582], ["Si", 0.3338, 0.5003, 0.059], ["Si", 0.5001, 0.8337, 0.059], ["Si", 0.5003, 0.3335, 0.0587], ["Si", 0.667, 0.6671, 0.0586], ["Si", 0.8334, 0.0005, 0.0585], ["Si", 0.6668, 0.1669, 0.0582], ["Si", 0.8335, 0.5005, 0.0582], ["Si", 0.0003, 0.834, 0.0587], ["Si", 1.0, 0.3337, 0.0582], ["C", 0.1667, 0.5, 0.0733], ["C", 0.3333, 0.8333, 0.0733], ["C", 0.1667, 1.0, 0.0733], ["C", 0.3333, 0.3333, 0.0733], ["C", 0.5, 0.6667, 0.0733], ["C", 0.5, 0.1667, 0.0733], ["C", 0.6667, 0.5, 0.0733], ["C", 0.8333, 0.8333, 0.0733], ["C", 0.6667, 1.0, 0.0733], ["C", 0.8333, 0.3333, 0.0733], ["C", 0.0, 0.6667, 0.0733], ["C", 0.0, 0.1667, 0.0733], ["Si", 0.1667, 0.5, 0.1175], ["Si", 0.3333, 0.8333, 0.1175], ["Si", 0.1667, 1.0, 0.1175], ["Si", 0.3333, 0.3333, 0.1175], ["Si", 0.5, 0.6667, 0.1175], ["Si", 0.5, 0.1667, 0.1175], ["Si", 0.6667, 0.5, 0.1175], ["Si", 0.8333, 0.8333, 0.1175], ["Si", 0.6667, 1.0, 0.1175], ["Si", 0.8333, 0.3333, 0.1175], ["Si", 0.0, 0.6667, 0.1175], ["Si", 0.0, 0.1667, 0.1175], ["C", 0.1667, 0.6667, 0.1322], ["C", 0.3333, 0.0, 0.1322], ["C", 0.1667, 0.1667, 0.1322], ["C", 0.3333, 0.5, 0.1322], ["C", 0.5, 0.8333, 0.1322], ["C", 0.5, 0.3333, 0.1322], ["C", 0.6667, 0.6667, 0.1322], ["C", 0.8333, 0.0, 0.1322], ["C", 0.6667, 0.1667, 0.1322], ["C", 0.8333, 0.5, 0.1322], ["C", 0.0, 0.8333, 0.1322], ["C", 0.0, 0.3333, 0.1322], ["Si", 0.1667, 0.6667, 0.1763], ["Si", 0.3333, 0.0, 0.1763], ["Si", 0.1667, 0.1667, 0.1763], ["Si", 0.3333, 0.5, 0.1763], ["Si", 0.5, 0.8333, 0.1763], ["Si", 0.5, 0.3333, 0.1763], ["Si", 0.6667, 0.6667, 0.1763], ["Si", 0.8333, 0.0, 0.1763], ["Si", 0.6667, 0.1667, 0.1763], ["Si", 0.8333, 0.5, 0.1763], ["Si", 0.0, 0.8333, 0.1763], ["Si", 0.0, 0.3333, 0.1763], ["C", 1.0, 0.5, 0.1909], ["C", 0.1667, 0.8333, 0.1909], ["C", 0.0, 0.0, 0.1909], ["C", 0.1667, 0.3333, 0.1909], ["C", 0.3333, 0.6667, 0.1909], ["C", 0.3333, 0.1667, 0.1909], ["C", 0.5, 0.5, 0.1909], ["C", 0.6667, 0.8333, 0.1909], ["C", 0.5, 1.0, 0.1909], ["C", 0.6667, 0.3333, 0.1909], ["C", 0.8333, 0.6667, 0.1909], ["C", 0.8333, 0.1667, 0.1909], ["Si", 1.0, 0.5, 0.2351], ["Si", 0.1667, 0.8333, 0.2351], ["Si", 0.0, 0.0, 0.2351], ["Si", 0.1667, 0.3333, 0.2351], ["Si", 0.3333, 0.6667, 0.2351], ["Si", 0.3333, 0.1667, 0.2351], ["Si", 0.5, 0.5, 0.2351], ["Si", 0.6667, 0.8333, 0.2351], ["Si", 0.5, 1.0, 0.2351], ["Si", 0.6667, 0.3333, 0.2351], ["Si", 0.8333, 0.6667, 0.2351], ["Si", 0.8333, 0.1667, 0.2351], ["C", 0.1667, 0.6667, 0.2498], ["C", 0.3333, 0.0, 0.2498], ["C", 0.1667, 0.1667, 0.2498], ["C", 0.3333, 0.5, 0.2498], ["C", 0.5, 0.8333, 0.2498], ["C", 0.5, 0.3333, 0.2498], ["C", 0.6667, 0.6667, 0.2498], ["C", 0.8333, 0.0, 0.2498], ["C", 0.6667, 0.1667, 0.2498], ["C", 0.8333, 0.5, 0.2498], ["C", 0.0, 0.8333, 0.2498], ["C", 0.0, 0.3333, 0.2498], ["H", 0.1667, 0.6667, 0.2747], ["H", 0.3333, 0.0, 0.2747], ["H", 0.1667, 0.1667, 0.2747], ["H", 0.3333, 0.5, 0.2747], ["H", 0.5, 0.8333, 0.2747], ["H", 0.5, 0.3333, 0.2747], ["H", 0.6667, 0.6667, 0.2747], ["H", 0.8333, 0.0, 0.2747], ["H", 0.6667, 0.1667, 0.2747], ["H", 0.8333, 0.5, 0.2747], ["H", 0.0, 0.8333, 0.2747], ["H", 0.0, 0.3333, 0.2747], ["O", 0.2006, 0.161, 0.7316], ["Ti", 0.8787, 0.3791, 0.8653], ["O", 0.854, 0.1972, 0.678], ["Ti", 0.0831, 0.407, 0.709], ["O", 0.7395, 0.8021, 0.7931], ["Ti", 0.5386, 0.0964, 0.7575], ["O", 0.843, 0.8354, 0.911], ["O", 0.1737, 0.2179, 0.8455], ["O", 0.8362, 0.1686, 0.9602], ["O", 0.4521, 0.7366, 0.7929], ["O", 0.6991, 0.2563, 0.7391], ["O", 0.5647, 0.2687, 0.7853], ["Ti", 0.0495, 0.6731, 0.7116], ["O", 0.3725, 0.432, 0.7891], ["O", 0.314, 0.157, 0.6794], ["O", 0.4916, 0.6738, 0.9149], ["Ti", 0.7495, 0.8416, 0.8348], ["Ti", 0.7625, 0.412, 0.7674], ["O", 0.9081, 0.5512, 0.8476], ["O", 0.827, 0.9763, 0.7319], ["O", 0.341, 0.6657, 0.9625], ["O", 0.5696, 0.9726, 0.733], ["O", 0.1606, 0.8391, 0.9611], ["O", 0.976, 0.2686, 0.7341], ["O", 0.0079, 0.9481, 0.7793], ["Ti", 0.488, 0.8383, 0.9331], ["O", 0.9563, 0.4621, 0.9039], ["O", 0.499, 0.3896, 0.7296], ["Mg", 0.3521, 0.3233, 0.8696], ["O", 0.6403, 0.9632, 0.9082], ["O", 0.4946, 0.4888, 0.6782], ["O", 0.7334, 0.6997, 0.7332], ["O", 0.7985, 0.0506, 0.8438], ["O", 0.9502, 0.9113, 0.8408], ["Ti", 0.6725, 0.5068, 0.706], ["Mg", 0.3717, 0.2507, 0.7669], ["O", 0.1716, 0.9981, 0.9136], ["O", 0.5044, 0.5005, 0.9618], ["O", 0.1462, 0.8319, 0.677], ["Ti", 0.0477, 0.5875, 0.8134], ["O", 0.4468, 0.703, 0.7358], ["Mg", 0.5703, 0.5129, 0.8172], ["Ti", 0.323, 0.4945, 0.934], ["O", 0.7314, 0.5563, 0.7858], ["O", 0.3661, 0.3697, 0.9129], ["O", 0.013, 0.5167, 0.6788], ["O", 0.3287, 0.8319, 0.9141], ["Ti", 0.217, 0.9954, 0.7129], ["O", 0.8177, 0.6665, 0.678], ["Ti", 0.8728, 0.7484, 0.7687], ["Ti", 0.4155, 0.844, 0.8217], ["Ti", 0.8325, 0.8538, 0.7035], ["O", 0.6651, 0.4987, 0.9095], ["O", 0.3811, 0.0895, 0.7389], ["Ti", 0.1042, 0.622, 0.9244], ["O", 0.4687, 0.1771, 0.9096], ["O", 0.8923, 0.3946, 0.7914], ["O", 0.6828, 0.8364, 0.6778], ["Mg", 0.6346, 0.8572, 0.7608], ["O", 0.5017, 0.3278, 0.8428], ["O", 0.286, 0.1102, 0.8079], ["O", 0.4802, 0.9725, 0.6781], ["O", 0.1884, 0.3622, 0.9619], ["Mg", 0.0114, 0.1157, 0.7531], ["O", 0.0132, 0.6945, 0.7881], ["O", 0.016, 0.8343, 0.7271], ["O", 0.8446, 0.54, 0.7311], ["O", 0.1111, 0.5672, 0.7323], ["O", 0.6694, 0.3715, 0.6787], ["Ti", 0.3307, 0.017, 0.9309], ["O", 0.3323, 0.6754, 0.6775], ["Ti", 0.3367, 0.5674, 0.768], ["O", 0.0229, 0.3768, 0.8423], ["O", 0.6576, 0.8365, 0.9619], ["Mg", 0.773, 0.1322, 0.7184], ["Mg", 0.6685, 0.671, 0.9351], ["O", 0.2532, 0.8316, 0.7248], ["Ti", 0.474, 0.166, 0.8236], ["O", 0.0062, 0.5124, 0.9609], ["Mg", 0.83, 0.6506, 0.8788], ["Ti", 0.8475, 0.1951, 0.8095], ["Ti", 0.5262, 0.3496, 0.9304], ["Mg", 0.3835, 0.6601, 0.8749], ["O", 0.2194, 0.5453, 0.9074], ["O", 0.9862, 0.9953, 0.9612], ["O", 0.7552, 0.2224, 0.8934], ["Ti", 0.4089, 0.8182, 0.7088], ["O", 0.2326, 0.7159, 0.8346], ["O", 0.1764, 0.5145, 0.7928], ["O", 0.8422, 0.6932, 0.9616], ["O", 0.1777, 0.3393, 0.6772], ["O", 0.9933, 0.9844, 0.6781], ["O", 0.7287, 0.0788, 0.7821], ["Mg", 0.8228, 0.3205, 0.9359], ["Ti", 0.0872, 0.054, 0.8166], ["O", 0.7219, 0.2341, 0.8368], ["O", 0.4815, 0.982, 0.9617], ["Ti", 0.1931, 0.3799, 0.8242], ["O", 0.0316, 0.193, 0.7977], ["O", 0.4484, 0.9912, 0.794], ["Ti", 0.9985, 0.8545, 0.9324], ["O", 0.6871, 0.6644, 0.8501], ["O", 0.0118, 0.7136, 0.9076], ["O", 0.2617, 0.432, 0.73], ["O", 0.3551, 0.1664, 0.9619], ["Mg", 0.8175, 0.9972, 0.936], ["O", 0.4707, 0.025, 0.8522], ["Ti", 0.6522, 0.0582, 0.8682], ["O", 0.5472, 0.8334, 0.8504], ["O", 0.3433, 0.4934, 0.8489], ["O", 0.6663, 0.3371, 0.9605], ["Ti", 0.3297, 0.3362, 0.706]]}, "structure_after_r2scan": {"lattice_angstrom": [[9.228, 5.328, 0.0], [-9.228, 5.328, 0.0], [0.0, 0.0, 42.848]], "sites_fractional": [["Si", 0.0015, 0.5014, 0.6393], ["Si", 0.1628, 0.8315, 0.6388], ["Si", 0.9972, 0.9965, 0.6395], ["Si", 0.167, 0.3311, 0.6383], ["Si", 0.3333, 0.666, 0.6391], ["Si", 0.3295, 0.161, 0.6401], ["Si", 0.4977, 0.4968, 0.6396], ["Si", 0.6678, 0.8328, 0.6394], ["Si", 0.4962, 0.9928, 0.6412], ["Si", 0.6657, 0.3346, 0.6406], ["Si", 0.8302, 0.6641, 0.6389], ["Si", 0.8374, 0.1715, 0.6415], ["C", 0.1666, 0.6669, 0.6247], ["C", 0.3321, 0.9976, 0.6255], ["C", 0.1649, 0.1632, 0.625], ["C", 0.3332, 0.4989, 0.6249], ["C", 0.5009, 0.8314, 0.6249], ["C", 0.4971, 0.3296, 0.6256], ["C", 0.664, 0.6639, 0.6249], ["C", 0.8332, 0.0018, 0.6255], ["C", 0.6649, 0.1654, 0.6275], ["C", 0.8332, 0.4988, 0.6252], ["C", 0.9965, 0.8304, 0.6243], ["C", 0.002, 0.3353, 0.625], ["Si", 0.1666, 0.6667, 0.5807], ["Si", 0.3333, 0.9998, 0.5811], ["Si", 0.1661, 0.1657, 0.5809], ["Si", 0.3336, 0.5, 0.5808], ["Si", 0.5004, 0.8331, 0.581], ["Si", 0.4993, 0.3322, 0.5812], ["Si", 0.6659, 0.666, 0.5808], ["Si", 0.8333, 0.0006, 0.5813], ["Si", 0.6661, 0.1662, 0.582], ["Si", 0.8334, 0.4997, 0.5809], ["Si", 0.999, 0.8326, 0.5806], ["Si", 0.0002, 0.3337, 0.5809], ["C", 0.1667, 0.5, 0.5662], ["C", 0.3333, 0.8333, 0.5662], ["C", 0.1667, 1.0, 0.5662], ["C", 0.3333, 0.3333, 0.5662], ["C", 0.5, 0.6667, 0.5662], ["C", 0.5, 0.1667, 0.5662], ["C", 0.6667, 0.5, 0.5662], ["C", 0.8333, 0.8333, 0.5662], ["C", 0.6667, 1.0, 0.5662], ["C", 0.8333, 0.3333, 0.5662], ["C", 0.0, 0.6667, 0.5662], ["C", 0.0, 0.1667, 0.5662], ["Si", 0.1667, 0.5, 0.522], ["Si", 0.3333, 0.8333, 0.522], ["Si", 0.1667, 1.0, 0.522], ["Si", 0.3333, 0.3333, 0.522], ["Si", 0.5, 0.6667, 0.522], ["Si", 0.5, 0.1667, 0.522], ["Si", 0.6667, 0.5, 0.522], ["Si", 0.8333, 0.8333, 0.522], ["Si", 0.6667, 1.0, 0.522], ["Si", 0.8333, 0.3333, 0.522], ["Si", 0.0, 0.6667, 0.522], ["Si", 0.0, 0.1667, 0.522], ["C", 0.1667, 0.6667, 0.5073], ["C", 0.3333, 0.0, 0.5073], ["C", 0.1667, 0.1667, 0.5073], ["C", 0.3333, 0.5, 0.5073], ["C", 0.5, 0.8333, 0.5073], ["C", 0.5, 0.3333, 0.5073], ["C", 0.6667, 0.6667, 0.5073], ["C", 0.8333, 0.0, 0.5073], ["C", 0.6667, 0.1667, 0.5073], ["C", 0.8333, 0.5, 0.5073], ["C", 0.0, 0.8333, 0.5073], ["C", 0.0, 0.3333, 0.5073], ["Si", 0.1667, 0.6667, 0.4633], ["Si", 0.3333, 0.0, 0.4633], ["Si", 0.1667, 0.1667, 0.4633], ["Si", 0.3333, 0.5, 0.4633], ["Si", 0.5, 0.8333, 0.4633], ["Si", 0.5, 0.3333, 0.4633], ["Si", 0.6667, 0.6667, 0.4633], ["Si", 0.8333, 0.0, 0.4633], ["Si", 0.6667, 0.1667, 0.4633], ["Si", 0.8333, 0.5, 0.4633], ["Si", 0.0, 0.8333, 0.4633], ["Si", 0.0, 0.3333, 0.4633], ["C", 1.0, 0.5, 0.4487], ["C", 0.1667, 0.8333, 0.4487], ["C", 0.0, 0.0, 0.4487], ["C", 0.1667, 0.3333, 0.4487], ["C", 0.3333, 0.6667, 0.4487], ["C", 0.3333, 0.1667, 0.4487], ["C", 0.5, 0.5, 0.4487], ["C", 0.6667, 0.8333, 0.4487], ["C", 0.5, 1.0, 0.4487], ["C", 0.6667, 0.3333, 0.4487], ["C", 0.8333, 0.6667, 0.4487], ["C", 0.8333, 0.1667, 0.4487], ["Si", 1.0, 0.5, 0.4045], ["Si", 0.1667, 0.8333, 0.4045], ["Si", 0.0, 0.0, 0.4045], ["Si", 0.1667, 0.3333, 0.4045], ["Si", 0.3333, 0.6667, 0.4045], ["Si", 0.3333, 0.1667, 0.4045], ["Si", 0.5, 0.5, 0.4045], ["Si", 0.6667, 0.8333, 0.4045], ["Si", 0.5, 1.0, 0.4045], ["Si", 0.6667, 0.3333, 0.4045], ["Si", 0.8333, 0.6667, 0.4045], ["Si", 0.8333, 0.1667, 0.4045], ["C", 0.1667, 0.6667, 0.3898], ["C", 0.3333, 0.0, 0.3898], ["C", 0.1667, 0.1667, 0.3898], ["C", 0.3333, 0.5, 0.3898], ["C", 0.5, 0.8333, 0.3898], ["C", 0.5, 0.3333, 0.3898], ["C", 0.6667, 0.6667, 0.3898], ["C", 0.8333, 0.0, 0.3898], ["C", 0.6667, 0.1667, 0.3898], ["C", 0.8333, 0.5, 0.3898], ["C", 0.0, 0.8333, 0.3898], ["C", 0.0, 0.3333, 0.3898], ["H", 0.1667, 0.6667, 0.3648], ["H", 0.3333, 0.0, 0.3648], ["H", 0.1667, 0.1667, 0.3648], ["H", 0.3333, 0.5, 0.3648], ["H", 0.5, 0.8333, 0.3648], ["H", 0.5, 0.3333, 0.3648], ["H", 0.6667, 0.6667, 0.3648], ["H", 0.8333, 0.0, 0.3648], ["H", 0.6667, 0.1667, 0.3648], ["H", 0.8333, 0.5, 0.3648], ["H", 0.0, 0.8333, 0.3648], ["H", 0.0, 0.3333, 0.3648], ["Si", 0.0019, 0.5035, 0.9993], ["Si", 0.1655, 0.8358, 0.9998], ["Si", 0.9985, 0.0007, 0.9997], ["Si", 0.1694, 0.3367, 0.9998], ["Si", 0.3349, 0.667, 0.001], ["Si", 0.3357, 0.1666, 0.9999], ["Si", 0.5007, 0.4994, 0.0008], ["Si", 0.6647, 0.8345, 0.0006], ["Si", 0.4974, 0.9982, 0.9997], ["Si", 0.6661, 0.3339, 0.9991], ["Si", 0.8361, 0.6715, 0.9995], ["Si", 0.8339, 0.1674, 0.9986], ["C", 0.1676, 0.6689, 0.014], ["C", 0.3329, 0.9999, 0.0147], ["C", 0.1675, 0.1676, 0.0134], ["C", 0.3352, 0.5011, 0.0153], ["C", 0.4995, 0.8343, 0.0152], ["C", 0.5009, 0.3337, 0.0147], ["C", 0.6671, 0.6678, 0.0144], ["C", 0.8328, 0.0015, 0.0144], ["C", 0.6662, 0.1668, 0.0134], ["C", 0.8338, 0.5016, 0.0135], ["C", 0.0009, 0.8359, 0.015], ["C", 0.0005, 0.3351, 0.0136], ["Si", 0.1666, 0.667, 0.0585], ["Si", 0.3331, 0.9998, 0.0587], ["Si", 0.1667, 0.1666, 0.0582], ["Si", 0.3338, 0.5001, 0.059], ["Si", 0.4999, 0.8335, 0.0589], ["Si", 0.5002, 0.3332, 0.0587], ["Si", 0.6668, 0.6668, 0.0586], ["Si", 0.8332, 0.0003, 0.0585], ["Si", 0.6665, 0.1665, 0.0581], ["Si", 0.8333, 0.5001, 0.0582], ["Si", 0.0002, 0.8338, 0.0587], ["Si", 0.9998, 0.3335, 0.0582], ["C", 0.1667, 0.5, 0.0733], ["C", 0.3333, 0.8333, 0.0733], ["C", 0.1667, 1.0, 0.0733], ["C", 0.3333, 0.3333, 0.0733], ["C", 0.5, 0.6667, 0.0733], ["C", 0.5, 0.1667, 0.0733], ["C", 0.6667, 0.5, 0.0733], ["C", 0.8333, 0.8333, 0.0733], ["C", 0.6667, 1.0, 0.0733], ["C", 0.8333, 0.3333, 0.0733], ["C", 0.0, 0.6667, 0.0733], ["C", 0.0, 0.1667, 0.0733], ["Si", 0.1667, 0.5, 0.1175], ["Si", 0.3333, 0.8333, 0.1175], ["Si", 0.1667, 1.0, 0.1175], ["Si", 0.3333, 0.3333, 0.1175], ["Si", 0.5, 0.6667, 0.1175], ["Si", 0.5, 0.1667, 0.1175], ["Si", 0.6667, 0.5, 0.1175], ["Si", 0.8333, 0.8333, 0.1175], ["Si", 0.6667, 1.0, 0.1175], ["Si", 0.8333, 0.3333, 0.1175], ["Si", 0.0, 0.6667, 0.1175], ["Si", 0.0, 0.1667, 0.1175], ["C", 0.1667, 0.6667, 0.1322], ["C", 0.3333, 0.0, 0.1322], ["C", 0.1667, 0.1667, 0.1322], ["C", 0.3333, 0.5, 0.1322], ["C", 0.5, 0.8333, 0.1322], ["C", 0.5, 0.3333, 0.1322], ["C", 0.6667, 0.6667, 0.1322], ["C", 0.8333, 0.0, 0.1322], ["C", 0.6667, 0.1667, 0.1322], ["C", 0.8333, 0.5, 0.1322], ["C", 0.0, 0.8333, 0.1322], ["C", 0.0, 0.3333, 0.1322], ["Si", 0.1667, 0.6667, 0.1763], ["Si", 0.3333, 0.0, 0.1763], ["Si", 0.1667, 0.1667, 0.1763], ["Si", 0.3333, 0.5, 0.1763], ["Si", 0.5, 0.8333, 0.1763], ["Si", 0.5, 0.3333, 0.1763], ["Si", 0.6667, 0.6667, 0.1763], ["Si", 0.8333, 0.0, 0.1763], ["Si", 0.6667, 0.1667, 0.1763], ["Si", 0.8333, 0.5, 0.1763], ["Si", 0.0, 0.8333, 0.1763], ["Si", 0.0, 0.3333, 0.1763], ["C", 1.0, 0.5, 0.1909], ["C", 0.1667, 0.8333, 0.1909], ["C", 0.0, 0.0, 0.1909], ["C", 0.1667, 0.3333, 0.1909], ["C", 0.3333, 0.6667, 0.1909], ["C", 0.3333, 0.1667, 0.1909], ["C", 0.5, 0.5, 0.1909], ["C", 0.6667, 0.8333, 0.1909], ["C", 0.5, 1.0, 0.1909], ["C", 0.6667, 0.3333, 0.1909], ["C", 0.8333, 0.6667, 0.1909], ["C", 0.8333, 0.1667, 0.1909], ["Si", 1.0, 0.5, 0.2351], ["Si", 0.1667, 0.8333, 0.2351], ["Si", 0.0, 0.0, 0.2351], ["Si", 0.1667, 0.3333, 0.2351], ["Si", 0.3333, 0.6667, 0.2351], ["Si", 0.3333, 0.1667, 0.2351], ["Si", 0.5, 0.5, 0.2351], ["Si", 0.6667, 0.8333, 0.2351], ["Si", 0.5, 1.0, 0.2351], ["Si", 0.6667, 0.3333, 0.2351], ["Si", 0.8333, 0.6667, 0.2351], ["Si", 0.8333, 0.1667, 0.2351], ["C", 0.1667, 0.6667, 0.2498], ["C", 0.3333, 0.0, 0.2498], ["C", 0.1667, 0.1667, 0.2498], ["C", 0.3333, 0.5, 0.2498], ["C", 0.5, 0.8333, 0.2498], ["C", 0.5, 0.3333, 0.2498], ["C", 0.6667, 0.6667, 0.2498], ["C", 0.8333, 0.0, 0.2498], ["C", 0.6667, 0.1667, 0.2498], ["C", 0.8333, 0.5, 0.2498], ["C", 0.0, 0.8333, 0.2498], ["C", 0.0, 0.3333, 0.2498], ["H", 0.1667, 0.6667, 0.2747], ["H", 0.3333, 0.0, 0.2747], ["H", 0.1667, 0.1667, 0.2747], ["H", 0.3333, 0.5, 0.2747], ["H", 0.5, 0.8333, 0.2747], ["H", 0.5, 0.3333, 0.2747], ["H", 0.6667, 0.6667, 0.2747], ["H", 0.8333, 0.0, 0.2747], ["H", 0.6667, 0.1667, 0.2747], ["H", 0.8333, 0.5, 0.2747], ["H", 0.0, 0.8333, 0.2747], ["H", 0.0, 0.3333, 0.2747], ["O", 0.2029, 0.1443, 0.7316], ["Ti", 0.8834, 0.3639, 0.865], ["O", 0.8621, 0.1981, 0.6787], ["Ti", 0.0723, 0.3834, 0.7084], ["O", 0.743, 0.787, 0.7936], ["Ti", 0.5416, 0.079, 0.7575], ["O", 0.8385, 0.8358, 0.9118], ["O", 0.1754, 0.1949, 0.8461], ["O", 0.8334, 0.1665, 0.9604], ["O", 0.4511, 0.7106, 0.7933], ["O", 0.7026, 0.2409, 0.7394], ["O", 0.5665, 0.2493, 0.7852], ["Ti", 0.0458, 0.6555, 0.7113], ["O", 0.3686, 0.4044, 0.7882], ["O", 0.3149, 0.1521, 0.6791], ["O", 0.4934, 0.6665, 0.9161], ["Ti", 0.7612, 0.8316, 0.8344], ["Ti", 0.7643, 0.3973, 0.7673], ["O", 0.9063, 0.5316, 0.8452], ["O", 0.8282, 0.9606, 0.732], ["O", 0.3424, 0.6641, 0.9625], ["O", 0.5729, 0.956, 0.7328], ["O", 0.1592, 0.8423, 0.9611], ["O", 0.9752, 0.2477, 0.7347], ["O", 0.007, 0.9276, 0.7792], ["Ti", 0.4772, 0.8291, 0.9328], ["O", 0.946, 0.4593, 0.9026], ["O", 0.4963, 0.3735, 0.7294], ["Mg", 0.3421, 0.2615, 0.874], ["O", 0.6336, 0.9513, 0.9075], ["O", 0.4947, 0.4825, 0.6785], ["O", 0.7295, 0.6869, 0.733], ["O", 0.8074, 0.0345, 0.8435], ["O", 0.9552, 0.8875, 0.8404], ["Ti", 0.6651, 0.4958, 0.7055], ["Mg", 0.3736, 0.2297, 0.7664], ["O", 0.1673, 0.9976, 0.9133], ["O", 0.5031, 0.495, 0.9619], ["O", 0.1497, 0.8289, 0.677], ["Ti", 0.0459, 0.5665, 0.8118], ["O", 0.4416, 0.6856, 0.7359], ["Mg", 0.5576, 0.4843, 0.8184], ["Ti", 0.3171, 0.4884, 0.9338], ["O", 0.7193, 0.5352, 0.7856], ["O", 0.3668, 0.3722, 0.9111], ["O", 0.0114, 0.5111, 0.6782], ["O", 0.3211, 0.8317, 0.9154], ["Ti", 0.2155, 0.9759, 0.7128], ["O", 0.817, 0.6607, 0.6778], ["Ti", 0.8645, 0.7233, 0.7682], ["Ti", 0.4164, 0.8199, 0.8218], ["Ti", 0.8323, 0.8434, 0.7023], ["O", 0.6633, 0.496, 0.9099], ["O", 0.3828, 0.0688, 0.7391], ["Ti", 0.1008, 0.6187, 0.9243], ["O", 0.4557, 0.1789, 0.9078], ["O", 0.8913, 0.372, 0.7906], ["O", 0.682, 0.8322, 0.6779], ["Mg", 0.6335, 0.8348, 0.7603], ["O", 0.4997, 0.2996, 0.8436], ["O", 0.289, 0.0875, 0.8073], ["O", 0.4783, 0.9642, 0.6787], ["O", 0.1873, 0.3565, 0.9621], ["Mg", 0.0133, 0.0957, 0.7533], ["O", 0.9976, 0.6622, 0.7849], ["O", 0.0189, 0.8237, 0.7262], ["O", 0.8401, 0.5291, 0.7312], ["O", 0.0989, 0.5437, 0.732], ["O", 0.6692, 0.3644, 0.6787], ["Ti", 0.3246, 0.0138, 0.9312], ["O", 0.3315, 0.6665, 0.6772], ["Ti", 0.3339, 0.5422, 0.7679], ["O", 0.0306, 0.363, 0.8424], ["O", 0.6553, 0.8343, 0.9621], ["Mg", 0.774, 0.1146, 0.7182], ["Mg", 0.6693, 0.6697, 0.9372], ["O", 0.2493, 0.8099, 0.7245], ["Ti", 0.4787, 0.1441, 0.8236], ["O", 0.0028, 0.5102, 0.9606], ["Mg", 0.8309, 0.6259, 0.8789], ["Ti", 0.8538, 0.178, 0.8092], ["Ti", 0.5236, 0.3495, 0.9313], ["Mg", 0.4984, 0.6345, 0.8719], ["O", 0.205, 0.5327, 0.9099], ["O", 0.9846, 0.9929, 0.9614], ["O", 0.7631, 0.2092, 0.893], ["Ti", 0.4091, 0.8036, 0.7087], ["O", 0.2232, 0.7078, 0.8287], ["O", 0.1763, 0.4902, 0.7925], ["O", 0.8425, 0.6904, 0.9616], ["O", 0.1777, 0.3304, 0.6768], ["O", 0.9895, 0.9786, 0.6777], ["O", 0.7356, 0.0613, 0.7819], ["Mg", 0.8211, 0.3174, 0.9357], ["Ti", 0.0926, 0.033, 0.8159], ["O", 0.7272, 0.215, 0.8364], ["O", 0.4804, 0.9795, 0.9612], ["Ti", 0.2, 0.3599, 0.8251], ["O", 0.0385, 0.1742, 0.798], ["O", 0.4577, 0.9706, 0.7943], ["Ti", 0.9938, 0.8524, 0.9325], ["O", 0.6787, 0.6464, 0.8517], ["O", 0.0082, 0.7111, 0.9071], ["O", 0.2557, 0.4141, 0.7297], ["O", 0.3549, 0.1652, 0.9619], ["Mg", 0.813, 0.9944, 0.9368], ["O", 0.474, 0.0059, 0.8528], ["Ti", 0.6563, 0.0418, 0.8679], ["O", 0.5606, 0.8198, 0.8492], ["O", 0.3598, 0.4738, 0.847], ["O", 0.6636, 0.3332, 0.9603], ["Ti", 0.3269, 0.3202, 0.7056]]}, "definitions": "The barrier for holes is the channel's valence edge less the insulator's, and that for electrons is the insulator's conduction edge less the channel's. By our own rule, the glass's valence edge passes over one filled level for every 20 anions, which in oxides usually puts it 0.2 to 0.7 eV under the highest, and with nitrogen can put it further. Its conduction edge passes over up to as many empty levels that are spread over fewer than ten atoms.", "run_times": ["r²SCAN and HSE06 on the channel's crystal (8 atoms): 8 s on 16 vCPUs (Intel Xeon).", "melt, quench and vibrations of the glass with PET-MAD, 6 runs (108 atoms): 1,388 to 2,891 s each on 4 vCPUs (AMD EPYC, Intel Xeon).", "r²SCAN relaxation of the glass in the DFT code, 6 runs (108 atoms): 123 to 564 s each on 16 vCPUs (AMD EPYC).", "levels of the glass in the DFT code, once with HSE06 and twice with dielectric-dependent PBE0, 6 runs (108 atoms): 455 to 733 s each on 16 vCPUs (AMD EPYC, Intel Xeon).", "melt and quench of the insulator on the channel with PET-MAD, 10 runs (280 atoms): 852 to 2,344 s each on 16 vCPUs (AMD EPYC, Intel Xeon).", "r²SCAN relaxation of the stack in the DFT code, 10 runs (376 atoms): 196 to 450 s each on 16 vCPUs (AMD EPYC, Intel Xeon)."]}